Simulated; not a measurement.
{"formula": "BaSrCa2Pt", "space_group": "P4/mmm", "property": "orbital make-up of the electronic states", "method": {"name": "r²SCAN, with Löwdin's projections of the states", "program": "our DFT code", "known_error": "In our tests on 61 crystals, our DFT code and VASP agreed within 0.05 eV on a centre and 1 point on a share nine times in ten, but another choice of orbitals often changes a share by 10 to 60% of itself, and typically moves a centre by 0.1 eV, or by 0.3 for an early metal's d and 0.7 for a metal's p."}, "notes": ["Our DFT code projects the states on free atoms' orbitals, made orthogonal by Löwdin's method, and our own script averages over energy, so counts and shares are approximate.", "A shell's centre is the mean energy of the middle 80% of its filled states, over all its element's atoms, and its marks are the means around their 10% and 90% points. Its count includes its share of the bonds, so a formally empty shell has one too.", "Energies are from the Fermi level, and states are counted down to −12 eV, or −17 for Ba 5p. A shell may have gaps between its marks, so its centre is a mean and needn't be a level. Weight in a distant band can pull a mark far out, and the centre too.", "Densities of states are of both spins, and are converged to about 5%, except beside narrow peaks and in dips. Those at the Fermi level are averaged over about 0.1 eV, so beside a steep edge they take in its tail.", "The rest of the states lies in shells that aren't named, such as most elements' outer s, or in no orbital, as between the atoms. Most metals' empty p shells aren't projected on, so their neighbours' counts and shares take in part of that weight.", "The empty d shells of Ba, Sr and Ca are projected on for the shares, and not for the counts.", "The d shells of Ba, Sr and Ca are wide enough to take in part of the neighbours' states, so their weight at the Fermi level can be too high.", "These states are calculated without spin–orbit coupling, which would split Ba 5p and Pt 5d."], "caution": "The crystal's structure or ground state is in some doubt; see the notes after the results.", "values": {"filled_shells": {"Ba 5p": {"electrons_per_atom": 6.0, "centre_eV": -14.89, "lower_mark_eV": -15.0, "upper_mark_eV": -14.8}, "Pt 5d": {"electrons_per_atom": 9.6, "centre_eV": -2.95, "lower_mark_eV": -3.1, "upper_mark_eV": -2.7}}, "states_at_the_fermi_level_per_eV_per_atom": 0.66, "mean_states_per_eV_per_atom_in_ranges_from_the_fermi_level": {"−1.5 to 0 eV": 0.62, "−0.3 to 0 eV": 0.57, "0 to 0.3 eV": 0.64, "0 to 1.5 eV": 1.11}, "shares_at_the_fermi_level_percent": {"Ba 5d": 32, "Ca 3d": 22, "Sr 4d": 17, "Pt 5d": 2, "the rest": 27}, "states_at_the_fermi_level_per_eV_per_atom_of_its_element": {"Ba 5d": 1.04, "Sr 4d": 0.56, "Ca 3d": 0.36, "Pt 5d": 0.07}}, "structure": {"cell": {"a": 5.799, "c": 6.027}, "sites": [["Ba", "1a", 0, 0, 0], ["Sr", "1c", 0.5, 0.5, 0], ["Ca", "2e", 0, 0.5, 0.5], ["Pt", "1d", 0.5, 0.5, 0.5]], "relaxed_in": "r²SCAN", "starting_structure": "a calculated one from the Alexandria database"}, "ground_state": {"method": "r²SCAN", "program": "our DFT code", "energy_above_hull_meV_per_atom": 60, "magnetic_order": "ferromagnetic"}, "notes_on_the_results": {"notes": ["Within 1.5 eV of the Fermi level the density of states, per eV and atom and averaged over about 0.1 eV, is highest (1.63) at +1.30 eV. Within 1.5 eV of the Fermi level it is lowest (0.46) at −1.25 eV.", "The remaining notes are on the crystal's structure and ground state.", "DFT often gives a metal weak moments that the real one lacks, so this one's may not be real."]}, "run_times": {"this_property": ["Our DFT code, r²SCAN single point with density of states, 8 runs (5 atoms, 1,584-point k-mesh for the density of states, spin-polarised): from 29 s (6×6×6 k-mesh) to 1.9 min (9×9×9 k-mesh) on 16 vCPUs (AMD EPYC), summing to 7.4 min.", "Of these, the runs added for the analysis of the shells (methods run: r²SCAN) used 61 vCPU-minutes.", "Of these, the runs added for the analysis of the Fermi level (methods run: r²SCAN) used 58 vCPU-minutes.", "A calculation may also rest on runs that weren't added for it."]}}